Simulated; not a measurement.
{"film": "amorphous As₂Se₃", "gas": "He", "method": "Plane-wave PAW DFT in VASP 6.6.1, at Γ, in fixed periodic cells with one neutral molecule or atom of the gas. The learned potential PET-MAD-S 1.6, with D3, proposed the sites and paths, and chose the optimiser's steps. Any structure here was then relaxed on r²SCAN+rVV10's own forces, with a cutoff of 400 eV and VASP's standard PAW datasets for most non-metals. Those settings also gave the vibrations, and leave multiple bonds such as N₂'s about 1% too long. Energies are single points at those structures, with more accurate datasets and a cutoff of 600 eV, in r²SCAN+rVV10, rev-vdW-DF2, PBE0-D3(BJ) and r²SCAN. The last lacks long-range dispersion, and any of them may prefer another site or path than the first's. Spin is assumed to be absent. Energies have no zero-point or thermal term, unless they say so.", "cells": "The film is modelled by 6 periodic cells, with no surface, which were chosen from 10 for a low energy and a wide gap. First a learned NEP potential quenched them from the melt at a median of about 0.5 K/ps under 0.3 GPa, and the learned PET-MAD-S 1.6 annealed those. r²SCAN, in an earlier build of our DFT code, then aged each by keeping whichever of over 100 local disturbances lowered it, and r²SCAN+rVV10 relaxed it to zero stress. This case tried 5 of them, with their atoms relaxed again in VASP.", "check_against_measurements": "This case has no verdict of its own. r²SCAN+rVV10's medians, with zero-point energy, were compared with measurements by marks that were set beforehand. For He, Ne, H₂, O₂, Ar and N₂ in plain, melt-quenched amorphous SiO₂ they're 0.07 eV from silica glass's heats of solution on average, and five bind too strongly. That passes the mark of 0.1 eV, but is 64% of their mean size, so it shows little more than that they're small. SiO₂ of ordinary density that was built by bond switching does the same.", "known_errors": "These are in r²SCAN+rVV10, with percentages of the values' mean size. A case's cells scatter by 0.12 eV (33%) on average, as a standard deviation, so a median of five is itself rough. In cells of 22 films, nearly all of light elements, eight k-points, relaxing at the final settings, or single points in a second code (our DFT code) each moved the value by at most 0.006 eV (under 2%) on average, as did eight copies of the cell with one molecule, in the learned potential. A harder search from another seed found a site more than 0.05 eV lower in 1 of 30 cells, by 0.38 eV (57% of that one).", "film_alone": {"atoms_in_a_cell": {"As": 42, "Se": 63}, "density_g_per_cm3": 4.41, "median_gap_at_Γ_eV": {"r²SCAN+rVV10": 1.4, "rev-vdW-DF2": 1.16, "PBE0-D3(BJ)": 2.58, "r²SCAN": 1.42}}, "definitions": "A cell's energy of solution is that of moving one molecule or atom from the vacuum to the lowest site found in that cell, and is negative where it binds. The gas has to stay whole, with no new covalent bond, though it may bind to a metal's ion, and H₂O, NH₃, HF and H₂ to any cation. The potential relaxed it from dozens of starts in each cell, and r²SCAN+rVV10 from the lowest few of those. A real film also has rare sites that cells so small lack, which could hold the first of a gas more tightly. The gas's vibrations are harmonic, with the film held. One whose force constant is negative or under 0.05 eV/Å² is listed as soft, and is raised to that wherever it's used. The film's strain energy is that of its atoms as they stand, with the gas taken away, minus the relaxed film's. Two of the film's atoms count as bonded up to 0.33 Å beyond their covalent radii's sum, but not a metal to a metal, Si or Ge, nor two cations that only share an edge. A bond is listed as broken or made only if their distance also changes by more than 0.5 Å.", "cells_with_a_value": 5, "median_energy_of_solution_eV": {"r²SCAN+rVV10": 0.02, "rev-vdW-DF2": 0.02, "PBE0-D3(BJ)": 0.0, "r²SCAN": 0.06}, "methods_with_dispersion_agree": {"on_the_sign": false, "spread_eV": 0.02}, "r²SCAN+rVV10's_median_with_the_gas's_zero-point_energy_eV": 0.05, "by_cell": {"cell 1": {"energy_above_the_free_gas_eV": {"r²SCAN+rVV10": 0.03, "rev-vdW-DF2": 0.02, "PBE0-D3(BJ)": 0.0, "r²SCAN": 0.07}, "r²SCAN+rVV10": {"zero-point_energy_above_the_free_gas's_eV": 0.02, "gas's_wavenumbers_per_cm": [70, 100, 180], "nearest_contacts_Å": "He···As 3.20, He···As 3.20, He···As 3.27, He···Se 3.38, He···Se 3.64, He···Se 3.78", "gas's_Bader_charge": -0.02, "from_its_centre_to_the_untouched_film's_nearest_atom_Å": 3.1, "film's_largest_move_Å": "Se 0.26", "film's_strain_energy_eV": 0.01, "film's_bonds_changed": "none", "film's_atoms_within_4_Å_of_that_centre": "As 1.57 -2.13 1.79; As 0.95 -1.31 -2.76; As -0.27 3.24 -0.38; Se -3.12 0.94 0.87; Se 1.51 0.96 -3.16; Se -0.94 -3.54 -0.92; As -0.80 -2.77 2.49; Se 1.90 1.75 2.84; Se 3.48 1.82 -0.13"}}, "cell 2": {"energy_above_the_free_gas_eV": {"r²SCAN+rVV10": 0.02, "rev-vdW-DF2": 0.02, "PBE0-D3(BJ)": 0.0, "r²SCAN": 0.06}, "r²SCAN+rVV10": {"zero-point_energy_above_the_free_gas's_eV": 0.02, "gas's_wavenumbers_per_cm": ["soft", 100, 210], "nearest_contacts_Å": "He···Se 3.08, He···Se 3.24, He···Se 3.30, He···As 3.33, He···Se 3.45, He···Se 3.53", "gas's_Bader_charge": -0.02, "from_its_centre_to_the_untouched_film's_nearest_atom_Å": 2.98, "film's_largest_move_Å": "Se 0.11", "film's_strain_energy_eV": 0.01, "film's_bonds_changed": "none", "film's_atoms_within_4_Å_of_that_centre": "Se 2.98 -0.49 0.57; Se -2.85 1.51 -0.34; Se -1.13 -0.15 -3.09; As -3.21 -0.84 -0.30; Se -2.51 -1.22 2.02; Se 0.76 -2.83 1.96; Se 0.20 3.37 1.62; Se -0.36 0.48 3.75"}}, "cell 3": {"energy_above_the_free_gas_eV": {"r²SCAN+rVV10": 0.04, "rev-vdW-DF2": 0.05, "PBE0-D3(BJ)": 0.0, "r²SCAN": 0.08}, "r²SCAN+rVV10": {"zero-point_energy_above_the_free_gas's_eV": 0.03, "gas's_wavenumbers_per_cm": [110, 130, 190], "nearest_contacts_Å": "He···Se 3.12, He···As 3.14, He···Se 3.22, He···As 3.25, He···Se 3.26, He···As 3.54", "gas's_Bader_charge": -0.03, "from_its_centre_to_the_untouched_film's_nearest_atom_Å": 2.81, "film's_largest_move_Å": "Se 0.42", "film's_strain_energy_eV": 0.02, "film's_bonds_changed": "none", "film's_atoms_within_4_Å_of_that_centre": "Se -0.89 2.83 0.96; As 0.35 1.58 2.70; Se 1.40 -0.63 -2.83; As -2.66 -1.83 0.38; Se 1.31 -2.97 0.28; As 2.38 2.61 -0.28; Se -2.13 1.89 -2.12; Se -3.41 0.40 1.00; Se -2.72 -1.82 -2.10; As 0.43 1.40 -3.68"}}, "cell 4": {"energy_above_the_free_gas_eV": {"r²SCAN+rVV10": -0.01, "rev-vdW-DF2": -0.02, "PBE0-D3(BJ)": -0.03, "r²SCAN": 0.03}, "r²SCAN+rVV10": {"zero-point_energy_above_the_free_gas's_eV": 0.02, "gas's_wavenumbers_per_cm": ["soft", 80, 150], "nearest_contacts_Å": "He···As 3.24, He···As 3.36, He···Se 3.47, He···Se 3.48, He···Se 3.64, He···Se 3.68", "gas's_Bader_charge": -0.02, "from_its_centre_to_the_untouched_film's_nearest_atom_Å": 3.2, "film's_largest_move_Å": "Se 0.11", "film's_strain_energy_eV": 0.0, "film's_bonds_changed": "none", "film's_atoms_within_4_Å_of_that_centre": "As 0.42 -3.09 0.90; As 0.61 3.05 -1.28; Se -3.35 -0.75 0.47; Se -0.80 -3.16 -1.23; Se -2.33 2.78 0.31; Se -0.98 0.77 -3.46; Se 2.41 1.87 2.23; As 1.54 -1.78 -3.00"}}, "cell 5": {"energy_above_the_free_gas_eV": {"r²SCAN+rVV10": -0.01, "rev-vdW-DF2": -0.02, "PBE0-D3(BJ)": -0.03, "r²SCAN": 0.03}, "r²SCAN+rVV10": {"zero-point_energy_above_the_free_gas's_eV": 0.02, "gas's_wavenumbers_per_cm": ["soft", 90, 140], "nearest_contacts_Å": "He···Se 3.38, He···Se 3.39, He···Se 3.46, He···Se 3.51, He···Se 3.70, He···As 3.80", "gas's_Bader_charge": -0.02, "from_its_centre_to_the_untouched_film's_nearest_atom_Å": 3.27, "film's_largest_move_Å": "Se 0.13", "film's_strain_energy_eV": 0.0, "film's_bonds_changed": "none", "film's_atoms_within_4_Å_of_that_centre": "Se 1.14 2.53 -1.94; Se -3.21 1.09 0.07; Se 3.34 -0.31 0.85; Se -2.56 -2.35 0.50; Se -2.24 -0.85 -2.82; As 2.99 2.06 1.11; As -1.14 3.27 -1.88; Se 1.60 1.90 3.07; Se 2.48 -1.28 -2.81"}}}, "run_times": ["r²SCAN+rVV10 relaxation and vibrations of the free gas, in VASP (1 atoms): 45 s on 16 vCPUs (AMD EPYC).", "single points in r²SCAN+rVV10, then rev-vdW-DF2, then r²SCAN, then PBE0-D3(BJ), in VASP, 16 runs (1 to 106 atoms): 185 to 9,540 s each on 16 vCPUs (AMD EPYC, Intel Xeon).", "r²SCAN+rVV10 relaxation of the film alone, in VASP, 11 runs (105 atoms): 511 to 1,742 s each on 16 vCPUs (AMD EPYC, Intel Xeon).", "the search for sites and paths with the learned potential PET-MAD-S 1.6, 5 runs (106 atoms): 1,336 to 2,724 s each on 16 vCPUs (AMD EPYC).", "r²SCAN+rVV10 relaxation of the gas at a site, in VASP, 20 runs (106 atoms): 308 to 1,324 s each on 16 vCPUs (AMD EPYC, Intel Xeon).", "r²SCAN+rVV10 search for the saddle at a top, in VASP, 52 runs (106 atoms): 629 to 5,799 s each on 16 vCPUs (AMD EPYC, Intel Xeon).", "r²SCAN+rVV10 relaxations from both sides of the highest top, in VASP, 5 runs (106 atoms): 1,815 to 5,170 s each on 16 vCPUs (AMD EPYC).", "single points in r²SCAN+rVV10, in VASP, 10 runs (105 atoms): 858 to 1,644 s each on 16 vCPUs (AMD EPYC, Intel Xeon).", "r²SCAN+rVV10 vibrations of the gas in the held film, in VASP, 10 runs (106 atoms): 633 to 1,394 s each on 16 vCPUs (AMD EPYC, Intel Xeon)."]}